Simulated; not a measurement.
{"formula": "KCuZrSe3", "space_group": "Cmcm", "property": "Seebeck coefficient against doping and temperature", "of": {"carriers": "holes"}, "method": {"name": "Boltzmann equation at a constant relaxation time, on HSE06's bands with spin–orbit coupling, as our own script fitted them to its levels and r²SCAN's", "program": "The DFT code and BoltzTraP2 26.3.1", "known_error": "In our tests on 16 doped crystals with gaps under 1 eV in r²SCAN, it missed 66 measured coefficients by 20 μV/K in the median, and nine in ten by under 70. Our checks add no k-points between the lines that a note describes, so a value can occasionally be off by several times what they show, above all where many bands cross near an edge, as in a supercell."}, "notes": ["Each mass is that of one parabolic band with as many holes and the same conductivity or Seebeck coefficient. Those are of the holes alone, and count the undoped crystal's own among them.", "While one sign of carrier conducts, the coefficient depends on how the relaxation time changes with energy, and not on its length. The second set of values has scattering in proportion to the density of states, which in doped crystals missed measurements by more, nearly always falling short, and sometimes had the wrong sign.", "The highest power factor is sought among the dopings of 10¹⁷ to 10²¹ per cm³ that give the coefficient the carriers' own sign, and leave the Fermi level within 0.5 eV of the gap.", "Doping only moves the Fermi level in the static crystal's bands, which is crude at 10²¹ per cm³. Phonon drag and polarons are left out, and whether the crystal can be so doped or so heated isn't calculated.", "The remaining notes are on the crystal's structure and ground state.", "r²SCAN puts Cu's and Ag's filled d levels too high, so such a compound's gap is typically 0.6 to 1.1 eV too narrow, and can close."], "caution": "Some of these results are doubtful; see the notes after them.", "values": {"net_doping_per_cm3": [1e+18, 1e+19, 1e+20, 1e+21], "seebeck_coefficient_microvolt_per_K": {"300 K": [453, 261, 98, 31], "600 K": [542, 345, 158, 54], "900 K": [466, 394, 204, 75]}, "seebeck_coefficient_with_scattering_by_density_of_states_microvolt_per_K": {"300 K": [391, 202, 70, 7], "600 K": [491, 296, 121, 11], "900 K": [501, 345, 157, 21]}, "seebeck_coefficient_by_axis_microvolt_per_K": {"a": {"300 K": [454, 261, 98, 19], "600 K": [540, 344, 156, 38], "900 K": [415, 387, 197, 58]}, "b": {"300 K": [404, 209, null, null], "600 K": [479, null, null, null], "900 K": [null, null, null, null]}, "c": {"300 K": [456, 264, 100, 47], "600 K": [547, 350, 165, 75], "900 K": [586, 409, 221, 96]}}, "conductivity_over_relaxation_time_1e18_per_ohm_m_s": {"300 K": [0.069, 0.68, 6.0, 36], "600 K": [0.06, 0.59, 5.5, 36], "900 K": [0.065, 0.53, 5.0, 35]}, "conductivity_over_relaxation_time_by_axis_1e18_per_ohm_m_s": {"a": {"300 K": [0.14, 1.4, 12, 62], "600 K": [0.12, 1.2, 11, 61], "900 K": [0.14, 1.1, 9.9, 59]}, "b": {"300 K": [0.0046, 0.042, null, null], "600 K": [0.0025, null, null, null], "900 K": [null, null, null, null]}, "c": {"300 K": [0.061, 0.6, 5.5, 46], "600 K": [0.054, 0.54, 5.1, 46], "900 K": [0.058, 0.5, 4.8, 45]}}, "undoped_seebeck_coefficient_microvolt_per_K": {"600 K": 133, "900 K": 66}, "undoped_seebeck_coefficient_with_scattering_by_density_of_states_microvolt_per_K": {"600 K": 647, "900 K": 404}, "undoped_seebeck_coefficient_by_axis_microvolt_per_K": {"a": {"600 K": -37, "900 K": -69}, "b": {"600 K": null, "900 K": null}, "c": {"600 K": 832, "900 K": 608}}, "undoped_conductivity_over_relaxation_time_1e18_per_ohm_m_s": {"600 K": 0.00095, "900 K": 0.036}, "undoped_conductivity_over_relaxation_time_by_axis_1e18_per_ohm_m_s": {"a": {"600 K": 0.0022, "900 K": 0.086}, "b": {"600 K": null, "900 K": null}, "c": {"600 K": 0.00055, "900 K": 0.021}}, "undoped_carriers_of_each_sign_per_cm3": {"600 K": 9500000000000000.0, "900 K": 4e+17}, "fermi_level_below_the_valence_band_top_eV": {"300 K": [-0.07, -0.01, 0.09, 0.41], "600 K": [-0.2, -0.08, 0.07, 0.4], "900 K": [-0.34, -0.17, 0.03, 0.38]}, "conductivity_mass_in_electron_masses": {"300 K": [0.41, 0.42, 0.47, 0.78], "600 K": [0.47, 0.48, 0.51, 0.79], "900 K": [0.53, 0.54, 0.57, 0.81]}, "seebeck_mass_in_electron_masses": {"300 K": [0.73, 0.74, 0.75, 1.0], "600 K": [0.73, 0.73, 0.71, 0.91], "900 K": [0.72, 0.72, 0.72, 0.86]}, "highest_power_factor_over_relaxation_time_1e10_W_per_m_K2_s": {"300 K": 6.4, "600 K": 14, "900 K": 22}, "doping_at_that_power_factor_per_cm3": {"300 K": 5e+19, "600 K": 9e+19, "900 K": 2e+20}, "seebeck_coefficient_at_that_power_factor_microvolt_per_K": {"300 K": 142, "600 K": 164, "900 K": 156}, "gap_of_these_bands_eV": 0.96}, "structure": {"cell": {"a": 3.898, "b": 14.682, "c": 10.206}, "sites": [["K", "4c", 0, 0.2519, 0.25], ["Cu", "4c", 0, 0.5328, 0.25], ["Zr", "4a", 0, 0, 0], ["Se", "4c", 0, 0.9328, 0.25], ["Se", "8f", 0, 0.3765, 0.5541]], "relaxed_in": "r²SCAN", "starting_structure": "a calculated one from the Materials Project"}, "ground_state": {"method": "r²SCAN", "program": "dft", "energy_above_hull_meV_per_atom": 0, "magnetic_order": "none"}, "notes_on_the_results": {"notes": ["The bands are r²SCAN's, corrected by a fit to HSE06's own levels at 39 k-points. Near the edges the fit misses a point that is left out of it by about 2 meV, on average.", "The bands have a gap of 0.96 eV, against a gap of 0.48 eV in r²SCAN with spin–orbit coupling. HSE06 was made self-consistent on a thin k-mesh, which can widen a narrow gap by about 0.05 eV.", "Within 0.3 eV of their top, the valence bands have maxima at Γ (one valley).", "The sums count the calculated bands' states within 1.2 eV of the band edges, with BoltzTraP2's limit on the Fermi function's argument (fd._FD_XMAX) set to 60. For the second set, our script finds the mean squared velocity at each energy in bins of 0.005 meV, on up to eight randomly shifted k-meshes.", "BoltzTraP2 interpolated the bands from 533 k-points that symmetry leaves distinct, and misses further points near the edges by about 1 meV. The crystal's lattice planes lie up to 10.2 Å apart, so each k-point near a band edge was put on a line of 12 across the zone, at right angles to those planes. As a check, the sums were repeated with lines of half as many, and with a Fourier series that is smoother from one line to the next, each time with other random shifts. That changes the given tables of Seebeck coefficients and conductivities by 4% or less, with a coefficient's size taken as at least 86 μV/K and at most 500. Any that it changes by over 5%, or doesn't give, is null, as is an axis's coefficient wherever its conductivity is. So is any mass or power factor that rests on one, or itself changes by over 10%, or whose best doping isn't settled. The values along an axis are null wherever it conducts under 2% as well as the best, since the fit's errors of a few meV can exceed the bands' own dispersion along it.", "The undoped crystal's own electrons and holes change the coefficient by 10 μV/K or more up to 10¹⁸ per cm³ at 900 K, and the second set's often at heavier doping and lower temperature too. Those values hang on the gap, and on giving electrons and holes the same relaxation time.", "The undoped values hang on the gap, and the coefficient above all on the assumption that electrons and holes have the same relaxation time. At 600 K they hold only for a perfect crystal, since a real one's defects can outnumber so few carriers. At 300 K so few carriers cross the gap that they aren't given.", "The values without an axis are for grains of all orientations side by side. It can conduct under 5% as well along b as it does at best, so the coefficient there is of little use, and a few carriers of the other sign can set it."]}, "run_times": {"this_property": ["r²SCAN+SOC single point with band energies, 7 runs (12 atoms, 81 k-points): from 16 s (bands at 9 k-points) to 49 s (bands at 87 k-points) on 16 vCPUs (AMD EPYC), summing to 3.8 min.", "Gaussian-process model of a hybrid's correction to the bands, 3 runs: 1 to 2 s each on 4 vCPUs (AMD EPYC), summing to 4 s.", "HSE06+SOC single point with band energies, 4 runs (12 atoms, 20 k-points, light settings): from 54 s (bands at 6 k-points) to 77 s (bands at 9 k-points) on 32 vCPUs (AMD EPYC), summing to 4.5 min.", "r²SCAN+SOC single point with band energies, 3 runs (12 atoms, 81 k-points): from 52 s (bands at 84 k-points) to 1.7 min (bands at 83 k-points) on 16 vCPUs (Intel Xeon), summing to 3.5 min.", "BoltzTraP2, band interpolation and Boltzmann transport, 3 runs (12 atoms, 8 bands): from 16 s (533 irreducible k-points) to 21 s (392 irreducible k-points) on 4 vCPUs (AMD EPYC), summing to 53 s.", "BoltzTraP2, band interpolation and search for valleys (12 atoms, 8 bands, 289 irreducible k-points): 11 s on 4 vCPUs (AMD EPYC).", "Together these used 4.4 vCPU-hours."]}}